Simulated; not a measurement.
{"formula": "SnSb4O12", "space_group": "I4/mmm", "property": "band gap", "method": {"name": "HSE06, without phonons or spin–orbit coupling, but for the values that name the coupling", "program": "dft", "known_error": "In our tests on 31 oxides and halides of Zn, Cd, Ga, In, Ge, Sn or Sb, HSE06's gap was nearly always narrower than the measured one, by 0.55 eV on average."}, "notes": ["HSE06's band edges were sought on its k-mesh, at points where the ground state's bands lie at or near their edges, and where its own levels pointed to a narrower gap. So a place that symmetry doesn't fix is usually taken from those bands, and is only rough.", "The change that spin–orbit coupling makes to the gap is from HSE06 made self-consistent with it.", "Coordinates of k are in the reciprocal axes of the conventional cell."], "values": {"band_gap_eV": 2.54, "gap_type": "indirect", "valence_top_at": "near k = (0, 0, 0.33)", "conduction_bottom_at": "Γ", "least_direct_gap_eV": 2.65, "least_direct_gap_at": "Γ", "band_gap_with_spin_orbit_eV": 2.55, "least_direct_gap_with_spin_orbit_eV": 2.66}, "structure": {"cell": {"a": 7.697, "c": 7.314}, "sites": [["Sn", "2a", 0, 0, 0], ["Sb", "8f", 0.25, 0.25, 0.25], ["O", "8h", 0.3061, 0.3061, 0], ["O", "16n", 0, 0.2349, 0.1779]], "relaxed_in": "r²SCAN", "starting_structure": "a calculated one from the Alexandria database"}, "ground_state": {"method": "r²SCAN", "program": "dft", "energy_above_hull_meV_per_atom": 96, "band_gap_eV": 1.55, "band_gap_with_spin_orbit_eV": 1.55, "magnetic_order": "none"}, "notes_on_the_results": {"notes": ["At their nearest, the two edges' k-points lie 0.29 Å⁻¹ apart."]}, "run_times": {"this_property": ["HSE06 single point with band energies, 2 runs (17 atoms): 17 s (3×3×3 k-mesh, bands at 1 k-point) and 35 s (45 k-points, bands at 5 k-points) on 16 vCPUs.", "HSE06+SOC single point with band energies (17 atoms, 3×3×3 k-mesh, bands at 1 k-point): 2.0 min on 16 vCPUs (AMD EPYC).", "Together these used 46 vCPU-minutes."]}}